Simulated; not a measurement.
{"material": "amorphous As₃₅Te₅₃S₁₂", "nominal_atomic_percent": {"As": 35.0, "S": 12.0, "Te": 53.0}, "how_its_cells_were_made": "A learned potential (a NEP) cooled 6 melts of about 100 atoms (starting temperature 1200 K) at 0.7 K/ps, under 0.3 GPa, and another, PET-MAD, annealed them. VASP, in r²SCAN+rVV10 without spin, then relaxed each glass's atoms and volume at 0 K. The melts were cooled under a load, which was chosen to bring six trial glasses near their measured densities. So fast a quench leaves more disorder than a real glass has, and the composition may really crystallise or unmix.", "cell": "Number 1 of 6. One cell's values scatter about the glass's.", "atoms_in_the_cell": {"As": 34, "S": 12, "Te": 52}, "structure": {"method": "A learned potential's quench, last relaxed in r²SCAN+rVV10 by our DFT code.", "cubic_cell_side_angstrom": 14.713, "positions_angstrom": {"As": [[5.95, 2.65, 6.0], [8.62, 11.88, 3.99], [9.71, 13.61, 13.34], [9.78, 2.96, 6.81], [11.78, 6.98, 10.86], [8.16, 1.68, 5.27], [2.41, 12.52, 1.44], [0.5, 12.92, 6.59], [0.06, 10.38, 1.4], [5.01, 3.73, 12.15], [10.22, 5.04, 5.54], [7.81, 11.76, 1.6], [5.19, 11.88, 4.31], [2.49, 4.8, 7.3], [8.62, 7.54, 3.94], [5.18, 8.77, 2.72], [13.27, 13.09, 8.22], [7.94, 13.24, 10.01], [11.1, 6.75, 7.14], [2.48, 6.87, 4.66], [9.84, 1.48, 9.88], [6.66, 3.17, 2.01], [12.25, 4.82, 13.31], [11.59, 2.32, 3.59], [1.63, 9.72, 7.26], [5.43, 11.13, 1.92], [10.39, 6.32, 14.19], [9.0, 0.74, 0.12], [9.82, 2.41, 13.18], [8.2, 10.19, 10.04], [1.56, 13.06, 11.14], [0.71, 5.43, 14.55], [4.44, 5.43, 0.34], [5.29, 14.5, 1.4]], "S": [[13.45, 4.54, 0.57], [8.48, 2.76, 3.28], [8.32, 2.02, 11.51], [9.96, 7.34, 12.23], [0.23, 10.78, 5.82], [13.34, 6.62, 12.49], [0.14, 12.66, 1.54], [8.13, 5.73, 5.2], [6.94, 13.35, 4.44], [7.81, 11.69, 8.39], [8.43, 0.21, 8.6], [3.58, 6.66, 6.65]], "Te": [[5.33, 2.01, 10.06], [12.66, 1.28, 0.21], [8.66, 9.43, 0.74], [3.08, 13.45, 3.88], [2.79, 1.27, 8.05], [9.18, 6.31, 8.9], [2.97, 9.43, 4.01], [5.06, 0.29, 6.85], [5.84, 9.27, 12.85], [11.44, 11.42, 7.37], [6.63, 3.76, 8.36], [13.44, 1.17, 9.23], [0.03, 7.45, 5.54], [12.28, 9.69, 1.9], [3.04, 5.11, 11.21], [1.05, 1.41, 5.77], [0.95, 7.2, 1.72], [6.82, 5.66, 11.74], [5.3, 13.13, 10.68], [11.35, 4.49, 10.01], [5.79, 5.59, 2.63], [3.18, 7.81, 0.22], [8.47, 4.48, 14.2], [4.79, 1.73, 3.12], [6.48, 0.79, 14.01], [10.48, 8.7, 5.56], [4.97, 6.75, 9.74], [10.8, 10.28, 10.18], [12.41, 12.28, 4.75], [2.48, 3.78, 0.96], [2.11, 3.85, 4.86], [14.21, 3.47, 10.63], [12.14, 2.05, 6.18], [10.38, 13.81, 3.73], [0.13, 9.16, 9.42], [3.73, 9.04, 11.05], [11.75, 5.0, 3.41], [2.97, 0.01, 0.1], [2.26, 11.23, 12.93], [11.91, 13.24, 14.67], [5.95, 12.14, 13.12], [0.22, 14.65, 12.78], [2.61, 12.12, 7.95], [1.73, 2.07, 11.79], [13.83, 1.36, 2.73], [14.03, 11.72, 10.4], [0.11, 5.9, 7.86], [6.65, 8.96, 4.91], [14.65, 9.82, 13.49], [11.38, 14.66, 11.4], [7.3, 8.37, 8.28], [11.04, 10.15, 14.16]]}}, "density": {"method": "The volume that VASP's r²SCAN+rVV10 gave after the learned potential's quench.", "known_error": "It was about 4% under the measured density in 32 chalcogenide glasses and films.", "g_per_cm3": 4.99}, "thermal_conductivity": {"method": "Calculated by the harmonic theory of Allen and Feldman, in r²SCAN+rVV10 without spin, by our plane-wave PAW DFT code. That relaxed the cell's atoms again at its volume, to 0.003 eV/Å, and found its force constants by perturbation theory, at 300 eV and Γ. They were interpolated to 4×4×4 wavevectors, with the long-ranged forces of the Born charges. A mode's diffusivity sums its couplings to the others by the heat flux, and we gave that sum's delta function a Gaussian's standard deviation of 0.34 meV, which is four spacings of the lower half of the modes. The modes have Bose–Einstein statistics, and the structure is frozen at every temperature. Anharmonicity, the long free paths of sound waves, any electrons' heat and a film's interfaces are left out.", "known_error": "It usually reads low, and it failed its check on changes. For about 35 chalcogenide glasses and films at room temperature, it gave a median of about 0.75 of the measured value, and 0.6 to 1.15 for eight in ten. Most bulk selenides read about 0.7, as did Ge₂Sb₂Te₅, the best-measured film, while one laboratory's films and two Te-rich glasses mostly read high. It followed the changes among bulk Ge–Ga–Se glasses, but among like tellurides it did worse than assuming none. Other temperatures are unchecked, and many such glasses soften or crystallise below 600 K.", "at_300_k_w_per_m_k": 0.127, "along_x_y_and_z_at_300_k_w_per_m_k": [0.129, 0.138, 0.115], "by_temperature_w_per_m_k": {"100 K": 0.12, "150 K": 0.124, "200 K": 0.126, "250 K": 0.127, "300 K": 0.127, "400 K": 0.128, "500 K": 0.128, "600 K": 0.128}}, "dielectric_response": {"method": "Perturbation theory in r²SCAN+rVV10 by our DFT code, on one shifted k-point, with the ions' part from the harmonic modes at Γ. One soft mode can dominate that part in a cell.", "known_error": "These weren't checked against measurements, and defect levels in a quenched cell's gap can inflate them. In 99 chalcogenide cells the electronic constant was a median 6% above that of a method in VASP, and the static one 9%. In this cell, the program warned that the k-points may be too few for this response.", "electronic_dielectric_constant": 14.5, "static_dielectric_constant": 27.0, "mean_born_charges_e": {"As": 1.24, "S": -1.62, "Te": -0.44}}, "run_times": ["r²SCAN+rVV10 relaxation, perturbation theory with a field and Allen–Feldman sums in our DFT code (98 atoms): 1,108 s on 16 vCPUs (AMD EPYC)."]}